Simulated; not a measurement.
{"property": "formation energy and charge levels of a defect in a 2D semiconductor or insulator", "host": "monolayer MoS₂ (2H) under 2% biaxial compression", "formula": "MoS2", "defect": "Zr on a site of Mo", "symbol": "Zr_Mo", "series": ["Atoms on a site of Mo, in monolayer MoS₂ under 2% biaxial compression, with what is put in changing", "Zr_Mo in monolayer MoS₂, with the biaxial strain changing"], "method": "Plane-wave PAW DFT in our DFT code, on a free-standing monolayer that repeats only in its plane, with no symmetry and no vibrations. r²SCAN+rVV10 made 59 rough relaxations in a cell of 48 sites at one k-point, from different sites, remade bonds, random moves and net spins, and from the lowest neutral shapes among 120 relaxations in a learned potential. The search had no starts from the learned potential PET-MAD. In 3,051 other cases its starts gave a neutral form over 0.1 eV (4% of a typical gap) below the other first starts' in 1.0%, and such a form of another defect in 2.4%. That test covered only neutral states. r²SCAN+rVV10 relaxed the lowest few at each charge in the main cell of 108 sites at Γ, and HSE06, which has no dispersion here, relaxed the lowest few of those, and each charge's shape at the next. r²SCAN+rVV10 also tried HSE06's lowest. rev-vdW-DF2 relaxed only r²SCAN+rVV10's lowest, or failing that HSE06's. Each of these three functionals has its own lattice, which is strained and held. Forces were brought under 0.025 eV/Å. The charges from −2 to +2 were tried. The screened hybrid is a single point on HSE06's structure. It is r²SCAN with a share of exact exchange that follows the sheet's calculated screening, from 6% at short range to 100% at long range. Spin–orbit coupling is only in the values that name it, which are single points with any moment along the normal. Each listed charge's lowest state in the main cell was tested by our DFT code's search for lower electronic states. A charged cell is corrected to a lone defect by our own form of the dielectric-slab correction (after Komsa and others, Phys. Rev. X 4, 031044), with r²SCAN+rVV10's static polarisabilities and the far atoms' potentials.", "lab_check_and_known_error": "This kind missed its lab check for levels, sites and ionisation energies, and passed it for the type of doping. The levels were measured by tunnelling in Mo and W dichalcogenides on substrates, while these sheets are free, and are themselves uncertain by 0.1 to 0.35 eV. With spin–orbit shifts added, HSE06's one-electron levels missed 21 measured depths by 0.30 eV on average (14% of the gap, against a mark of 10%), mostly by being shallower, and ordered 87% of clearly different pairs rightly. Its charge transition levels missed 12 by 0.29 eV (15%), the screened hybrid's by 0.27 (14%), and both ordered only 55% rightly. HSE06 had the measured type of doping in 24 of 26 cases, and the site, shape or spin in 10 of 14, some of them measured on thicker crystals, and two hosts' ionisation energies missed by 3% on average. Before doubtful measurements were set aside those were 25 of 29, 10 of 15 and, for three hosts, 6%. No formation energy was checked against a measurement. In r²SCAN+rVV10, and mostly in Mo and W dichalcogenides, a cell about twice as large moved formation energies and levels by 0.02 eV on average (under 1% of the mean energy or gap), though a shallow carrier's can move by 0.2. In that functional VASP repeated 49 formation energies to 0.02 eV on average (0.7% of their mean size), and 99 levels to under 0.01 eV (0.3% of the gap). In 59 cases from across this kind, a search with three times the starts found an HSE06 state that was over 0.1 eV lower (4% of a typical gap) at 10 of 195 charges, by up to 0.85 eV, though at none in a Mo or W dichalcogenide.", "definitions": "A defect counts as named while its guests stay near their sites and no other atom leaves its own by most of a bond. Other defects of the same atoms, such as swaps, weren't searched in full. Charge transition levels are thermodynamic, between the lowest shapes and spins found at each charge, and include the weakly screened energy of charging a sheet in vacuum. Of the band gaps, only the screened hybrid's and G₀W₀'s have that energy too, so a level just beyond another method's edge (a negative depth) can be inside a free sheet's gap. The screened hybrid's depths can be a few tenths of an eV too large, as its gap is mostly wider than G₀W₀'s and lacks spin–orbit coupling. A substrate or a dielectric would narrow the gap, and make donors and acceptors shallower. A carrier spreads over the cell if its mean weight on the outer half of the atoms is over 60% of that on all. A charge that is only such a carrier isn't counted, and a method that doesn't hold a charge has no value for its levels. A defect that is positive at mid-gap acts as a donor, and one that is negative as an acceptor, while a neutral one may still be a deep trap. There two charges are given where a level lies within 0.1 eV, and a neutral defect's spread carrier counts as given up. The screening length is 2π times the in-plane polarisability. One-electron levels are Kohn–Sham eigenvalues above that method's valence band, aligned by the far atoms with no charge correction. They're among the ten bands on either side of the last filled one, less those that spread over the cell. Without spin or spin–orbit coupling each holds two electrons. HSE06's solid reservoirs have r²SCAN+rVV10's cells, which are scaled to its own minimum unless they hold layers, chains or molecules. In a limit that is rich in one of the host's elements, the monolayer sets the other's, and no further compound is considered. A method in which the monolayer is unstable against its elements has no such limits. Heights count from the bent sheet, and nearest atoms are in Å from the defect's middle, with z along the normal. Moments are Hirshfeld's. A small v is a vacancy.", "notes": ["Zr_Mo(+1) has another spin within 0.05 eV in HSE06, so its spin is undecided.", "Zr_Mo(0) has another spin within 0.05 eV in HSE06, so its spin is undecided.", "At the charge +2, HSE06 didn't hold a further hole at the defect."], "host_values": {"lattice_constants_Å": {"HSE06": [3.087], "r²SCAN+rVV10": [3.109], "rev-vdW-DF2": [3.107]}, "bonds_in_HSE06_Å": {"Mo–S": [2.37]}, "band_gap_eV": {"HSE06": 2.5, "screened hybrid": 3.01, "r²SCAN+rVV10": 2.03, "rev-vdW-DF2": 1.81, "r²SCAN+rVV10 with spin–orbit coupling": 1.92}, "valence_band_from_the_vacuum_eV": {"HSE06": -6.28, "screened hybrid": -6.58, "r²SCAN+rVV10": -6.1, "rev-vdW-DF2": -6.07, "r²SCAN+rVV10 with spin–orbit coupling": -6.03}, "static_screening_length_in_r²SCAN+rVV10_Å": 41.1, "formation_energy_eV_per_formula_unit": {"HSE06": -2.88, "r²SCAN+rVV10": -2.73, "rev-vdW-DF2": -2.64}}, "formation_energy_when_neutral_eV": {"from hcp Zr and bcc Mo": {"HSE06": 0.44, "r²SCAN+rVV10": 0.18, "rev-vdW-DF2": 0.36}, "on the two limits": "They are lower bounds, since a guest's own compounds with the host's elements may form first, which can raise them by several eV.", "Mo-rich, with Zr from hcp Zr": {"HSE06": 0.44, "r²SCAN+rVV10": 0.18, "rev-vdW-DF2": 0.36}, "S-rich, with Zr from hcp Zr": {"HSE06": -2.44, "r²SCAN+rVV10": -2.55, "rev-vdW-DF2": -2.27}}, "charge_with_the_Fermi_level_at_mid_gap": {"HSE06": "-1", "screened hybrid": "-1", "r²SCAN+rVV10": "-1", "rev-vdW-DF2": "-1"}, "charges_stable_within_the_gap": {"HSE06": [0, -1, -2], "screened hybrid": [1, 0, -1, -2]}, "charge_transition_levels": [{"transition": "(+1/0)", "from_the_vacuum_eV": {"HSE06": -6.33, "screened hybrid": -6.32, "r²SCAN+rVV10": -6.27, "rev-vdW-DF2": -6.28, "r²SCAN+rVV10 with spin–orbit coupling": -6.28}, "above_the_valence_band_eV": {"HSE06": -0.05, "screened hybrid": 0.25, "r²SCAN+rVV10": -0.17, "rev-vdW-DF2": -0.21, "r²SCAN+rVV10 with spin–orbit coupling": -0.25}, "below_the_conduction_band_eV": {"HSE06": 2.55, "screened hybrid": 2.76, "r²SCAN+rVV10": 2.2, "rev-vdW-DF2": 2.02, "r²SCAN+rVV10 with spin–orbit coupling": 2.17}}, {"transition": "(0/-1)", "from_the_vacuum_eV": {"HSE06": -5.46, "screened hybrid": -5.46, "r²SCAN+rVV10": -5.43, "rev-vdW-DF2": -5.48, "r²SCAN+rVV10 with spin–orbit coupling": -5.42}, "above_the_valence_band_eV": {"HSE06": 0.82, "screened hybrid": 1.12, "r²SCAN+rVV10": 0.67, "rev-vdW-DF2": 0.59, "r²SCAN+rVV10 with spin–orbit coupling": 0.61}, "below_the_conduction_band_eV": {"HSE06": 1.68, "screened hybrid": 1.9, "r²SCAN+rVV10": 1.36, "rev-vdW-DF2": 1.22, "r²SCAN+rVV10 with spin–orbit coupling": 1.31}}, {"transition": "(-1/-2)", "from_the_vacuum_eV": {"HSE06": -4.54, "screened hybrid": -4.54, "r²SCAN+rVV10": -4.51, "rev-vdW-DF2": -4.57, "r²SCAN+rVV10 with spin–orbit coupling": -4.5}, "above_the_valence_band_eV": {"HSE06": 1.74, "screened hybrid": 2.04, "r²SCAN+rVV10": 1.59, "rev-vdW-DF2": 1.49, "r²SCAN+rVV10 with spin–orbit coupling": 1.53}, "below_the_conduction_band_eV": {"HSE06": 0.76, "screened hybrid": 0.98, "r²SCAN+rVV10": 0.43, "rev-vdW-DF2": 0.32, "r²SCAN+rVV10 with spin–orbit coupling": 0.4}}], "agreement_of_the_methods": "HSE06, r²SCAN+rVV10 and rev-vdW-DF2 agree on the sign of the formation energy from the elements, and span 0.26 eV, or 59% of the largest. HSE06, screened hybrid, r²SCAN+rVV10 and rev-vdW-DF2 agree on its charge at mid-gap. From the vacuum, the 4 functionals' (+1/0) levels span 0.06 eV, or 2% of HSE06's gap. From the vacuum, the 4 functionals' (0/-1) levels span 0.05 eV, or 2% of HSE06's gap. From the vacuum, the 4 functionals' (-1/-2) levels span 0.06 eV, or 2% of HSE06's gap.", "states": [{"charge": 1, "method": "HSE06", "net_spin_μB": 3, "structure": "One Zr lies on a site of Mo, with 6 S at 2.49 Å and 6 Mo at 3.18 Å.", "largest_moments_μB": ["Zr 0.32", "Mo 0.31", "Mo 0.31", "Mo 0.31", "Mo 0.31", "Mo 0.31", "Mo 0.31"], "Bader_charges_e": ["Zr +1.92"], "one_electron_levels_in_the_gap_eV": {"HSE06": ["2.06: up, empty, 66% on Mo, 34% on S", "2.37 (×2): up, empty, 50% on Mo, 49% on S", "0.56 (×2): down, empty, 62% on Mo, 30% on S, 8% on Zr", "0.76: down, empty, 50% on Mo, 38% on S, 13% on Zr"], "r²SCAN+rVV10 with spin–orbit coupling": ["0.12: empty", "0.22: empty", "0.31: empty", "1.67: empty"]}, "charge_correction_eV": 0.75, "nearest_atoms": ["Zr 0.00 0.00 0.00", "S 0.00 1.91 -1.60", "S 1.66 -0.96 1.60", "S -1.66 -0.96 1.60", "S -1.66 -0.96 -1.60", "S 0.00 1.91 1.60", "S 1.66 -0.96 -1.60", "Mo -3.18 -0.03 0.00", "Mo -1.56 2.77 0.00", "Mo 1.62 -2.74 0.00", "Mo 3.18 -0.03 0.00", "Mo 1.56 2.77 0.00", "Mo -1.62 -2.74 0.00"], "next_states_found": [{"higher_by_eV": {"HSE06": 0.02}, "net_spin_μB": 1, "structure": "One Zr lies on a site of Mo, with 6 S at 2.49 Å and 6 Mo at 3.18 Å."}]}, {"charge": 0, "method": "HSE06", "net_spin_μB": 2, "structure": "One Zr lies on a site of Mo, with 6 S at 2.48 (×4) and 2.51 (×2) Å and 6 Mo at 3.11 (×2), 3.17 (×2) and 3.20 (×2) Å.", "largest_moments_μB": ["Mo 0.32", "Mo 0.32", "Mo 0.29", "Mo 0.29", "Zr 0.22"], "Bader_charges_e": ["Zr +1.90"], "one_electron_levels_in_the_gap_eV": {"HSE06": ["2.22: up, empty, 61% on Mo, 38% on S", "0.10: down, filled, 67% on Mo, 28% on S, 5% on Zr", "0.70: down, empty, 60% on Mo, 31% on S, 8% on Zr", "0.81: down, empty, 51% on Mo, 37% on S, 12% on Zr"], "r²SCAN+rVV10 with spin–orbit coupling": ["0.06: filled", "0.29: empty", "0.36: empty", "1.78: empty"]}, "nearest_atoms": ["Zr 0.00 0.00 0.00", "S -1.66 -0.91 -1.61", "S 0.00 1.94 1.59", "S 1.65 -0.92 -1.61", "S -1.65 -0.91 1.61", "S 1.65 -0.91 1.61", "S 0.00 1.94 -1.59", "Mo 1.56 -2.69 0.00", "Mo -1.56 -2.69 0.00", "Mo 3.17 -0.01 0.00", "Mo -3.17 -0.01 0.00", "Mo -1.56 2.80 0.00", "Mo 1.55 2.80 0.00"], "next_states_found": [{"higher_by_eV": {"HSE06": 0.01}, "net_spin_μB": 0, "structure": "One Zr lies on a site of Mo, with 6 S at 2.48 (×4) and 2.51 (×2) Å and 6 Mo at 3.11 (×2), 3.17 (×2) and 3.20 (×2) Å. Its moments are opposed (a broken-symmetry state), so this isn't a true gap between multiplets."}]}, {"charge": -1, "method": "HSE06", "net_spin_μB": 1, "structure": "One Zr lies 0.05 Å sideways from a site of Mo, with 6 S at 2.46 (×2) and 2.50 (×4) Å and 6 Mo at 3.09 (×2), 3.14 (×2) and 3.20 (×2) Å.", "largest_moments_μB": ["Mo 0.30", "Mo 0.30", "Zr 0.11"], "Bader_charges_e": ["Zr +1.88"], "one_electron_levels_in_the_gap_eV": {"HSE06": ["0.10: up, filled, 56% on Mo, 37% on S, 7% on Zr", "0.20 (×2): up, filled, 62% on Mo, 31% on S, 7% on Zr", "2.39: up, empty, 54% on Mo, 45% on S", "0.22 (×2): down, filled, 62% on Mo, 31% on S, 7% on Zr", "0.92: down, empty, 54% on Mo, 36% on S, 10% on Zr"], "r²SCAN+rVV10 with spin–orbit coupling": ["0.04: filled", "0.14 (×2): filled", "0.20: filled", "0.24: filled", "0.46: empty"]}, "charge_correction_eV": 0.81, "nearest_atoms": ["Zr 0.00 0.00 0.00", "S 1.60 -0.92 1.63", "S 1.60 -0.92 -1.63", "S -0.05 1.92 -1.60", "S -1.69 -0.92 1.60", "S -1.69 -0.92 -1.60", "S -0.05 1.92 1.60", "Mo 1.53 -2.69 0.00", "Mo 3.09 0.02 0.00", "Mo 1.53 2.74 0.00", "Mo -1.61 -2.69 0.00", "Mo -1.58 2.78 0.00", "Mo -3.20 -0.02 0.00"]}, {"charge": -2, "method": "HSE06", "net_spin_μB": 0, "structure": "One Zr lies on a site of Mo, with 6 S at 2.49 Å and 6 Mo at 3.13 Å.", "Bader_charges_e": ["Zr +1.85"], "one_electron_levels_in_the_gap_eV": {"HSE06": ["0.36 (×2): filled, 62% on Mo, 32% on S, 7% on Zr", "0.41: filled, 49% on Mo, 39% on S, 12% on Zr"], "r²SCAN+rVV10 with spin–orbit coupling": ["0.26 (×2): filled", "0.36 (×2): filled", "0.41 (×2): filled"]}, "charge_correction_eV": 3.21, "nearest_atoms": ["Zr 0.00 0.00 0.00", "S -1.63 -0.94 1.62", "S 0.00 1.89 1.62", "S 0.00 1.89 -1.62", "S 1.63 -0.94 1.62", "S 1.63 -0.94 -1.62", "S -1.63 -0.94 -1.62", "Mo 1.56 2.72 0.00", "Mo -1.56 2.72 0.00", "Mo 1.58 -2.71 0.00", "Mo 3.13 -0.01 0.00", "Mo -3.14 -0.01 0.00", "Mo -1.58 -2.71 0.00"]}], "run_times": ["r²SCAN+rVV10 single point in our DFT code (48 atoms): 12 s on 4 vCPUs (AMD EPYC).", "r²SCAN+rVV10 rough relaxations of the search, up to eight in turn, in our DFT code, 15 runs (48 atoms): 43 to 1,063 s each on 4 vCPUs (AMD EPYC 9755).", "relaxations with a learned potential, and not DFT (48 atoms): 8 s on one shared H100.", "r²SCAN+rVV10 single point in our DFT code, 6 runs (108 atoms): 25 to 108 s each on 16 vCPUs (AMD EPYC, AMD EPYC 9755).", "r²SCAN+rVV10 relaxation in our DFT code, 8 runs (108 atoms): 79 to 242 s each on 16 vCPUs (AMD EPYC 9755, Intel Xeon 6975P-C).", "HSE06 single point in our DFT code (108 atoms): 11 s on one H200.", "HSE06 relaxation in our DFT code, 9 runs (108 atoms): 11 to 20 s each on one H100.", "HSE06 search for a lower electronic state in our DFT code, 4 runs (108 atoms): 26 to 35 s each on one H100.", "r²SCAN+rVV10 search for a lower electronic state in our DFT code, 4 runs (108 atoms): 276 to 389 s each on 16 vCPUs (AMD EPYC 9755, Intel Xeon 6975P-C).", "screened hybrid single point in our DFT code (108 atoms): 22 s on one H200.", "screened hybrid single point with a search for a lower electronic state in our DFT code, 4 runs (108 atoms): 30 to 78 s each on one H100.", "rev-vdW-DF2 single point in our DFT code (108 atoms): 20 s on 16 vCPUs (AMD EPYC).", "rev-vdW-DF2 relaxation with a search for a lower electronic state in our DFT code, 4 runs (108 atoms): 99 to 227 s each on 16 vCPUs (AMD EPYC 9755, Intel Xeon 6975P-C, Intel Xeon Platinum 8488C).", "r²SCAN+rVV10 spin–orbit single point in our DFT code (108 atoms): 13 s on one H200.", "r²SCAN+rVV10 spin–orbit single point with a search for a lower electronic state in our DFT code, 4 runs (108 atoms): 15 to 74 s each on one H100."]}